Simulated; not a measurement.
{"formula": "RbMnPO4", "space_group": "P2_1", "property": "band gap", "method": {"name": "HSE06, without phonons or spin–orbit coupling", "program": "dft", "known_error": "We have no test on such salts of divalent manganese, and in our tests on ten ionic halides without moments, to which it gave 4 to 6 eV, HSE06 was 1.1 to 2.6 eV narrower than the measured band gap."}, "notes": ["Excitations within a partly filled d shell can absorb light far below this gap.", "Coordinates of k are in the reciprocal axes of the conventional cell.", "The remaining notes are on the crystal's structure and ground state.", "r²SCAN+U can choose the wrong magnetic order, or give one to a crystal that really has none."], "caution": "The crystal's structure or ground state is in some doubt; see the notes after the results.", "values": {"band_gap_eV": 4.54, "gap_type": "direct", "valence_top_at": "Γ", "conduction_bottom_at": "Γ", "least_direct_gap_eV": 4.54, "sizes_of_the_largest_moments_within_atomic_spheres_μB": {"Mn": 4.12}}, "measured": ["Measured: ordered moment 4.21 μB (for Mn, 2 K, neutron powder diffraction)."], "structure": {"cell": {"a": 8.991, "b": 5.451, "c": 9.14, "beta": 90.56}, "sites": [["Rb", "2a", 0.0094, 0, 0.2012], ["Rb", "2a", 0.4891, 0.4584, 0.6907], ["Mn", "2a", 0.1612, 0.015, 0.5686], ["Mn", "2a", 0.3265, 0.4534, 0.091], ["P", "2a", 0.2048, 0.4731, 0.4236], ["P", "2a", 0.3014, 0.9554, 0.8993], ["O", "2a", 0.0518, 0.3884, 0.4848], ["O", "2a", 0.1884, 0.0631, 0.7889], ["O", "2a", 0.1879, 0.5337, 0.2598], ["O", "2a", 0.2652, 0.6962, 0.5073], ["O", "2a", 0.2675, 0.6801, 0.9231], ["O", "2a", 0.2867, 0.0913, 0.047], ["O", "2a", 0.3067, 0.2497, 0.4505], ["O", "2a", 0.4599, -0.0139, 0.8391]], "relaxed_in": "r²SCAN+U (U = 1.7 eV on Mn)", "starting_structure": "a calculated one from the Materials Project"}, "ground_state": {"method": "r²SCAN+U", "program": "dft", "energy_above_hull_meV_per_atom": 0, "band_gap_eV": 3.55, "magnetic_order": "antiferromagnetic"}, "notes_on_the_results": {"notes": ["The valence bands are as high at the zone-boundary point k = (0.5, 0, 0), to within 0.01 eV.", "The remaining notes are on the crystal's structure and ground state.", "In rougher runs, whose k-points may differ, another magnetic order has nearly the lowest one's energy, and a gap in r²SCAN+U that is about 0.3 eV narrower."]}, "run_times": {"this_property": ["HSE06 single point with band energies (28 atoms, 18 k-points, bands at 6 k-points, spin-polarised): 2.5 min on 16 vCPUs (AMD EPYC)."]}}